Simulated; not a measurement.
{"formula": "V4Al3", "space_group": "I4/mmm", "property": "optical response and colour of a metal", "method": {"name": "r²SCAN", "program": "dft", "known_error": "In our tests on 21 metals, its reflectance near 633 nm missed the measured one by 4 percentage points in the median, but by 19 to 28 in copper, TiN and AuAl₂, and in an earlier test by 38 in VN."}, "notes": ["The spectrum is that of independent particles, without local fields or spin–orbit coupling. The free electrons' damping isn't calculated, but taken as 0.1 eV. The transitions between bands are smeared by 0.1 eV, and their lifetimes, which would smooth peaks and dips, are left out.", "A reflectance is a flat surface's at normal incidence, and the colour is that of its mirror reflection in daylight. They and ε are means over polarisations. The film is free-standing and has that mean ε, and the sunlight is AM1.5G. The sphere is far smaller than the wavelength, and a value for a range is a mean over photon energy. The dip is the lowest clear local minimum from 390 to 750 nm, and its place is only rough.", "The lowest plasmon is taken as the first energy at which ε₁ rises through zero with an ε₂ under 2, or under 5 if that zero is sharp. The strongest peak of energy loss can lie far higher. Over 8 eV ε₁ often grazes zero, so the plasmon can be many eV wide, and another zero could have counted. Its energy hasn't been tested against measurement."], "structure": {"cell": {"a": 3.131, "c": 20.259}, "sites": [["V", "4e", 0, 0, 0.1346], ["V", "4e", 0, 0, 0.4208], ["Al", "2a", 0, 0, 0], ["Al", "4e", 0, 0, 0.2889]], "relaxed_in": "r²SCAN", "starting_structure": "a calculated one from the Alexandria database"}, "values": {"unscreened_plasma_energy_of_free_electrons_eV": 3.94, "least_unscreened_plasma_energy_over_polarisations_eV": 1.95, "polarisation_of_plasmon_and_onset": "across c", "lowest_plasmon_eV": 18.14, "interband_onset_eV": null, "reflectance_percent": {"450 nm": 53, "550 nm": 50, "633 nm": 51, "650 nm": 53}, "permittivity_at_633_nm": {"ε1": 4.2, "ε2": 21}, "dip_in_reflectance": {"wavelength_nm": 570, "reflectance_percent": 49}, "interband_ε2": {"0.5 eV": 41, "0.75 eV": 33, "1 eV": 29, "1.25 eV": 30, "1.5 eV": 32, "2 eV": 20, "3 eV": 24, "5 eV": 8.3}, "colour_CIELAB": {"L*": 76, "a*": 2, "b*": -2, "C*": 3}, "sunlight_absorbed_by_an_opaque_piece_percent": 44, "daylight_through_a_10_nm_film_percent": 22, "width_of_hyperbolic_range_eV": 0.0, "absorption_of_a_small_sphere_in_water_um2_per_um3": {"400 to 700 nm": 9.7, "700 to 1350 nm": 4.3}, "mean_interband_ε2_from_800_to_2500_nm": 33}, "ground_state": {"method": "r²SCAN", "program": "dft", "energy_above_hull_meV_per_atom": 93, "magnetic_order": "none"}, "notes_on_the_results": {"notes": ["The free electrons' plasma energy is 3.94 eV (4.6 across c and 1.9 along c). The plasmon is given for light polarised across c, where the crystal conducts best. That polarisation's ε₁ first rises through zero at 1.02 eV, but with an ε₂ of 27 that is too damped to count as a plasmon. The lowest zero that is sharp, or has little loss, is the plasmon at 18.14 eV.", "Up to 8 eV, the mean ε₂ of the transitions between bands has local peaks of 33 at 1.4 eV and 26 at 3.2 eV. For light polarised across c, the ε₂ of the transitions between bands is already over 1 at 0.3 eV, the lowest energy that is looked at, so no onset is given. A clear window, in which it stays under 1 just above the plasmon, is looked for only where the plasmon lies under 5 eV.", "At 633 nm, depending on the polarisation, it reflects 54% across c and 46% along c, a contrast of 7 points by the unrounded values.", "The absorption of a small sphere of it in water has no strong, clear peak between 0.5 and 5 eV, but rises to 63 μm² per μm³ by 5 eV. The sphere's plasmon needs ε₁ near −3.5 and a small ε₂.", "From 0.3 eV, the lowest energy that is looked at, to 1.01 eV, ε₁ is negative for one polarisation and positive for another, and that is the widest of several such stretches. But to count as hyperbolic it has to be larger in size than ε₂ in both, and no such range is 0.05 eV wide. Within that stretch it comes nearest at 0.48 eV, where ε is −40 + 63i across c and 23 + 37i along c."]}, "run_times": {"this_property": ["r²SCAN single point with independent-particle optics (7 atoms, 675 k-points, 52 empty bands): 1.9 min on 4 vCPUs (AMD EPYC)."]}}